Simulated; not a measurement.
{"formula": "Rb2GdYS4", "space_group": "P-3m1", "property": "effective masses", "method": {"name": "r²SCAN+rVV10 without spin–orbit coupling or phonons, as the bare bands' conductivity masses, averaged over each edge's carriers at 300 K", "program": "The DFT code and BoltzTraP2 26.3.1", "known_error": "We have no test on magnets, whose masses depend strongly on the functional."}, "notes": ["A carrier's mass is the harmonic mean over directions.", "The distance to the next band is the least at one k-point, among the states within 0.1 eV of the edge.", "The masses are averaged over magnetic domains.", "Spin–orbit coupling on its heavy atoms can change the masses markedly.", "The moments are held in their order, which a real crystal may have lost at 300 K. Another order, even of nearly the same energy, can halve or double a heavy mass.", "The remaining notes are on the crystal's structure and ground state.", "The gap in r²SCAN+rVV10 is typically 20 to 30% too narrow, by our tests.", "r²SCAN+rVV10 can choose the wrong magnetic order, or give one to a crystal that really has none."], "structure": {"cell": {"a": 4.063, "c": 15.239}, "sites": [["Rb", "2d", "1/3", "2/3", 0.2509], ["Gd", "1a", 0, 0, 0], ["Y", "1b", 0, 0, 0.5], ["S", "2d", "1/3", "2/3", 0.5965], ["S", "2d", "1/3", "2/3", 0.9016]], "relaxed_in": "r²SCAN+rVV10", "starting_structure": "a calculated one from the Open Quantum Materials Database"}, "values": {"electron_mass_mₑ": 0.66, "electron_masses_by_direction_mₑ": {"in the ab plane": 0.64, "along c": 0.72}, "electron_density_of_states_mass_mₑ": 1.2, "effective_density_of_conduction_states_at_300_K_per_cm3": 3.3e+19, "distance_to_the_next_conduction_band_of_its_spin_eV": 0.03, "hole_mass_mₑ": 1.2, "hole_masses_by_direction_mₑ": {"in the ab plane": 0.81, "along c": 36}, "hole_density_of_states_mass_mₑ": 3.0, "effective_density_of_valence_states_at_300_K_per_cm3": 1.3e+20, "distance_to_the_next_valence_band_of_its_spin_eV": 0.0}, "ground_state": {"method": "r²SCAN+rVV10", "program": "dft", "energy_above_hull_meV_per_atom": 1, "magnetic_order": "antiferromagnetic"}, "notes_on_the_results": {"notes": ["The magnetic cell is twice as large as the crystal's primitive cell. That folds the bands, so the next band can be the same one, brought from another wavevector."]}, "run_times": {"this_property": ["r²SCAN+rVV10 single point with band energies, 7 runs (16 atoms, 150 k-points, spin-polarised): from 16 s (bands at 1 k-point) to 50 s (bands at 320 k-points) on 16 vCPUs, summing to 4.1 min.", "BoltzTraP2, band interpolation and Boltzmann transport (16 atoms, 22 bands, 760 irreducible k-points): 20 s on 4 vCPUs (Intel Xeon).", "Together these used 67 vCPU-minutes."]}}